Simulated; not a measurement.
{"property": "binding energies and charge levels of a defect pair", "host": "β-Ga₂O₃", "formula": "Ga2O3", "space_group": "C2/m", "defect": "Ge on a site of Ga next to Si on a site of Ga", "symbol": "Ge_Ga–Si_Ga", "method": "The defects' values and the gaps are calculated by DFT, and not measured. The main ones are the hybrid HSE06's, with PBE0's and r²SCAN's beside them where those were obtained. The program is the DFT code, a plane-wave PAW code, at 420 eV, with one mean-value k-point in each supercell. In every functional the cell is held at r²SCAN's lattice, and the host's sites and the distances between them are r²SCAN's. At each charge r²SCAN relaxed many starts in the small cell (sites, bonds made or broken, spins and random moves), and the best of those in the main cell. HSE06 then relaxed the best few at the charges that might be stable, with further starts where a carrier might settle on one atom. PBE0, whose gap is wider, relaxed HSE06's lowest states again. Charged cells have Kumagai and Oba's correction (Phys. Rev. B 89, 195205), by our own code, with the static permittivity. Band edges are the perfect crystal's in the same functional, a hybrid's from a coarse mesh plus r²SCAN's change to a fine one, and they aren't shifted to the measured gap. As a check of the size, r²SCAN's lowest structures were relaxed again in the large cell. There is no spin–orbit coupling, dispersion term or vibrational energy. Each run's spin is collinear and fixed. Open shells with no net spin were tried only on dangling bonds in a covalent crystal, or where some moments had turned over by themselves. Holes on separate anions were mostly tried only with parallel spins, so their net spin is undecided.", "known_error": "Against 60 measured levels of pairs, most of them in Si and none a deep one in an oxide, this method's HSE06 missed by 0.09 eV on average and by at most 0.42, so close levels or spins may be in the wrong order, and 14 of the 60 came out metastable or at or beyond a band's edge. Against 18 measured binding energies HSE06 missed by 0.21 eV on average and by at most 0.74, nearly always binding too strongly. Other functionals' values weren't checked against measurements. Levels in wide-gap oxides and nitrides are probably less sure, since they move with the share of exact exchange. The large cell moved about 95% of r²SCAN's levels and bindings by 0.09 eV or less, though it tends to move a layered host's further. Searching 61 defects again, with three times the random moves, found a lower state in HSE06 for 5 of them, by 0.2 to 0.5 eV, and at 7 of 183 stable charges.", "definitions": "The two parts are nearest neighbours of their kinds of site, and an interstitial lies beside its partner or on an atom beside it. A binding energy is the separate parts' energy less the pair's, so it's positive where they attract. At a fixed charge the parts share it in the cheapest way that their counted states allow, which may leave a hole (h⁺) or an electron (e⁻) to the crystal. At a given Fermi level each has its own stable charge, and electrons come and go at that level. A neutral defect is the lowest of its neutral state and its charged ones with their carriers given to the crystal, at the band's edge or self-trapped. Each charge has the lowest sites, shape and spin that were found for it, so a level may join states on unlike sites. Levels are thermodynamic. Stable charges, structures and unlabelled values are HSE06's. A level at or just beyond an edge is of a localised state, and may lie inside the real gap, above all where HSE06's is too narrow. Another functional's values are for the same charges, from its own valence band, and may lie outside its own gap. They're left out where no such state was obtained in it, or its lowest isn't counted. A state isn't counted if a carrier has over 30% of its weight spread on the far half of the atoms, so shallow, hydrogen-like levels are missing, and such a donor or acceptor shows as charged across the gap. Nor is one in which the host breaks down at an extreme charge, by joining its anions with more holes than the parts bring or by further atoms leaving their sites, though most that have a milder charge's shape do count, as do most pairs with v_O at +2. Such states weren't searched in full. A state's energy is its cell's less the perfect cell's, with its electrons exchanged at the valence band's top and no reservoir for its atoms. Its nearest atoms are in Å from its middle. An atom's moment is the spin in its share of the cell, which can be a neighbour's dangling bond's. A small v is a vacancy.", "band_gap_eV": {"HSE06": 4.18, "PBE0": 4.9, "r2SCAN": 3.03}, "binding_energies": {"at_fixed_charge": [{"reaction": "Ge_Ga(+1) + Si_Ga(+1) → Ge_Ga–Si_Ga(+2)", "binding_eV": {"HSE06": -0.36, "PBE0": -0.36, "r2SCAN": -0.35, "r2SCAN_in_the_large_cell": -0.34}}], "by_fermi_level_in_HSE06": [{"fermi_level": "the host's own trapped hole's", "reaction": "Ge_Ga(+1) + Si_Ga(+1) → Ge_Ga–Si_Ga(+2)", "binding_eV": {"HSE06": -0.36}}, {"fermi_level": "mid-gap", "reaction": "Ge_Ga(+1) + Si_Ga(+1) → Ge_Ga–Si_Ga(+2)", "binding_eV": {"HSE06": -0.36}}, {"fermi_level": "the conduction band's bottom", "reaction": "Ge_Ga(+1) + Si_Ga(+1) → Ge_Ga–Si_Ga(+2)", "binding_eV": {"HSE06": -0.36}}], "between_neutral_defects_in_HSE06": {"binding_eV": {"HSE06": -0.36}, "with_their_carriers_in_the_crystal": ["Ge_Ga–Si_Ga(+2)", "Ge_Ga(+1)", "Si_Ga(+1)"]}, "further_apart_in_r2SCAN": {"charge": 2, "about": "Some pairings beyond nearest neighbours, on the nearest pair's kinds of site, each relaxed once at its spin, with no search. A negative energy means that it's bound more strongly.", "pairings": [{"sites_apart_Å": 4.34, "energy_above_the_nearest_pair_eV": {"r2SCAN": -0.12}}]}}, "stable_charges_in_HSE06": [2], "charge_transition_levels": [], "levels_at_or_just_beyond_an_edge_in_HSE06": [{"transition": "(+2/0)", "above_valence_band_eV": {"HSE06": 4.22, "PBE0": 4.61, "r2SCAN": 3.34, "r2SCAN_in_the_large_cell": 3.35}, "below_conduction_band_in_HSE06_eV": -0.04, "below_conduction_band_in_PBE0_eV": 0.29}], "parts_alone": {"Ge_Ga": {"stable_charges_in_HSE06": [1], "charge_transition_levels": []}, "Si_Ga": {"stable_charges_in_HSE06": [1], "charge_transition_levels": []}}, "states": [{"method": "HSE06", "charge": 2, "stable_for_fermi_levels_eV": [0.0, 4.18], "net_spin_μB": 0, "structure": "One Ge lies on a 4-fold site of Ga, with 4 O at 1.75 to 1.78 Å. One Si lies on a 4-fold site of Ga, with 4 O at 1.64 to 1.66 Å. Those two atoms are 3.62 Å apart.", "energy_eV": {"HSE06": 2627.582}, "of_which_Kumagai_Oba_correction_eV": 0.547, "nearest_atoms": ["Ge -0.70 0.00 -1.67", "Si 0.70 0.00 1.67", "O 1.11 0.00 3.26", "O -0.19 -1.36 1.39", "O -0.19 1.37 1.40", "O 1.92 0.00 0.54", "O -1.14 0.00 -3.36", "O 0.23 1.46 -1.37", "O 0.23 -1.47 -1.38", "O -1.98 0.00 -0.44"], "next_state_found": {"method": "HSE06", "higher_by_eV": {"HSE06": 0.15}, "net_spin_μB": 0, "structure": "One Ge lies on a 6-fold site of Ga, with 6 O at 1.86 to 1.98 Å. One Si lies on a 4-fold site of Ga, with 4 O at 1.63 to 1.68 Å. Those two atoms are 3.28 Å apart."}}, {"method": "HSE06", "charge": 1, "stable_for_fermi_levels_eV": null, "net_spin_μB": 1, "structure": "One Ge lies on a 6-fold site of Ga, with 6 O at 1.91 to 2.29 Å. One Si lies on a 4-fold site of Ga, with 4 O at 1.62 to 1.66 Å. Those two atoms are 3.48 Å apart. Its largest moments, in μB, are 0.38 on Ge.", "energy_eV": {"HSE06": 2632.175}, "of_which_Kumagai_Oba_correction_eV": 0.132}, {"method": "HSE06", "charge": 0, "stable_for_fermi_levels_eV": null, "net_spin_μB": 0, "structure": "One Ge lies on a 6-fold site of Ga, with 6 O at 2.05 to 2.42 Å. One Si lies on a 4-fold site of Ga, with 4 O at 1.59 to 1.66 Å. Those two atoms are 3.53 Å apart.", "energy_eV": {"HSE06": 2636.021}, "of_which_Kumagai_Oba_correction_eV": 0}], "search": {"charges_tried": [-2, -1, 0, 1, 2], "r2SCAN_relaxations_in_the_small_cell": 361, "r2SCAN_relaxations_in_the_main_cell": 23, "HSE06_relaxations": 8}, "host_crystal": {"lattice": "relaxed in r²SCAN", "primitive_cell_Å": ["0.0000 3.0389 0.0000", "-1.3883 0.0000 5.6397", "6.1273 -1.5195 0.0024"], "atoms_Å": ["Ga 0.7000 0.0000 1.6630", "Ga 4.0390 1.5195 3.9792", "Ga 3.9246 0.0000 1.0480", "Ga 0.8144 1.5195 4.5941", "O 1.1667 0.0000 3.4363", "O 3.5723 1.5195 2.2059", "O 2.0360 0.0000 0.3591", "O 2.7030 1.5195 5.2830", "O 5.0319 0.0000 4.2674", "O -0.2929 1.5195 1.3748"], "static_permittivity_in_r2SCAN_xx_yy_zz": [10.2, 10.4, 12.2], "supercells": {"small": {"atoms": 80, "nearest_image_Å": 9.5}, "main": {"atoms": 170, "nearest_image_Å": 12.6, "matrix": [[-2, -2, -1], [-4, 1, 0], [1, -1, -2]], "k_point": [0.23, -0.188, -0.083]}, "large": {"atoms": 340, "nearest_image_Å": 16.3}}}, "notes_on_the_results": {"notes_with_values_in_HSE06_unless_they_name_another_method": ["In HSE06 the host traps a hole by itself, 0.24 eV from the band's edge, so a further one that a defect holds no more than 0.05 eV deeper isn't counted."]}, "run_times": ["search of many r²SCAN relaxations, four at a time, in the small cell, 9 runs (80 atoms): 773 to 1,607 s each on 16 vCPUs (AMD EPYC).", "r²SCAN relaxation, in the main cell, 25 runs: 52 to 340 s each on 8 vCPUs (AMD EPYC, Intel Xeon).", "HSE06 band edges, in the primitive cell (10 atoms): 16 s on 32 vCPUs (AMD EPYC).", "r²SCAN band edges, in the primitive cell, 2 runs (10 atoms): 4 to 44 s each on 32 vCPUs (AMD EPYC).", "HSE06 relaxation, in the main cell, 9 runs: 6 to 15 s each on one H100.", "r²SCAN relaxation, in the large cell: 58 s on 32 vCPUs (AMD EPYC).", "r²SCAN relaxation, in the large cell, 2 runs: 7 s each on one H100.", "PBE0 relaxation, in the main cell, 3 runs: 6 to 7 s each on one H100.", "PBE0 band edges, in the primitive cell (10 atoms): 13 s on 32 vCPUs (AMD EPYC)."]}